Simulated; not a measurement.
{"molecule": "Rh(Me-amd)(cod)", "what": "The cross section and rate for the ionisation of (1,5-cyclooctadiene)(N,N'-dimethylacetamidinato)rhodium by electrons, with its polarisability, in the gas", "formula": "C12H21N2Rh", "ligands": {"Me-amd": "N,N'-dimethylacetamidinato", "cod": "1,5-cyclooctadiene"}, "about": "Each species is calculated as one molecule in vacuum, in its lowest form found. Molecules are chosen to fill series, and some have never been made.", "series": ["The ions of Rh(cod)X, in the gas", "The ions of Rh(Me-amd)L (L neutral), in the gas"], "method": {"structure": "The lowest form found of the neutral, a singlet, from starts that the learned potential OrbMol-v2 proposed. It was relaxed in ωB97X-D3(BJ), in PySCF.", "cross_section": "The binary-encounter-Bethe (BEB) model of Kim and Rudd (Phys. Rev. A 50, 3954), a formula with no fitted constant, on the binding and kinetic energies of Hartree–Fock orbitals from PySCF 2.15.1. Those are in def2-TZVP. The level with the largest share (84%) of the orbital that ωB97X-D3(BJ)'s ion lacks is moved to ωB97M-V's vertical ionisation energy, as is any that lies above that, and the others keep Hartree–Fock's energies, which are often too deep. The rates depend strongly on those levels, so they're rougher than the peak. It's the total over all the ions that a collision gives, but leaves out excitation followed by autoionisation. Orbitals of like energies are listed together. Atoms beyond Ne have that basis uncontracted, and SBKJC core potentials, after Huo and Kim (Chem. Phys. Lett. 319, 576). Ionisation from those cores is left out.", "on_G₀W₀'s_levels": "The same sum, on ωB97X-D3(BJ)'s orbitals in that basis, with their binding energies from PySCF's G₀W₀ (density-fitted, by analytic continuation), and with no level moved. Each estimates a band of the photoelectron spectrum, without spin–orbit coupling, though beyond about 20 eV a real band often breaks up into satellites. Levels that DFT puts deeper than 40 eV only keep DFT's energies, and are marked so. A level's make-up is Löwdin's, in the free atoms' orbitals.", "dipole_and_polarisability": "ωB97M-V without its VV10 term, in PySCF, with all electrons in x2c-TZVPPall and diffuse functions. The polarisability is the electronic part alone, from the dipole in small static fields."}, "checks_against_measurements": ["On 1 measured peak cross section of a transition metal's compound, BEB on Hartree–Fock's levels is off by 0.30 Å² (2.0%), but that is too few to judge. BEB on G₀W₀'s levels is off by 9.7%.", "The rates, and the cross sections away from the peak, aren't checked.", "On 23 measured first photoelectron bands of transition metals' compounds (mostly closed shells), G₀W₀ is off by a mean of 0.25 eV (2.6%) and at most 0.7 eV, which passes the limit of 5% that was set beforehand. Their deeper levels aren't checked.", "On 16 measured polarisabilities (of hydrides, halides, three metallocenes and OsO4), ωB97M-V is off by a mean of 0.31 Å³ (3.6%), which passes the limit of 6% that was set beforehand, as do its trends. It had no case like this one, so this counts as unchecked."], "vertical_ionisation_energy_eV": {"ωB97M-V": 6.82, "PBE0-D3(BJ)": 6.69, "r²SCAN-D4": 6.64, "B2GP-PLYP-D3(BJ)": 7.07}, "Hartree–Fock_orbitals_[binding_eV,kinetic_eV,electrons]": [[8.0, 50.0, 2], [8.9, 64.3, 2, "moved to the ionisation energy"], [9.2, 62.7, 2], [9.8, 42.0, 4], [10.3, 54.9, 2], [10.7, 71.5, 2], [11.7, 46.4, 2], [12.0, 41.5, 2], [12.4, 35.6, 4], [12.6, 36.8, 2], [13.3, 35.1, 2], [13.4, 30.7, 2], [13.9, 33.3, 4], [14.3, 39.4, 2], [14.7, 31.5, 2], [15.1, 28.8, 4], [15.4, 34.2, 2], [15.6, 27.6, 4], [15.9, 27.3, 2], [16.8, 27.5, 6], [17.5, 35.6, 2], [17.6, 31.3, 2], [18.3, 28.9, 2], [19.0, 33.1, 2], [19.0, 38.0, 2], [20.4, 35.3, 2], [22.0, 36.6, 2], [23.6, 41.5, 2], [24.5, 37.2, 2], [25.6, 38.0, 4], [26.9, 38.4, 2], [28.3, 38.2, 4], [30.3, 35.4, 2], [30.9, 49.7, 2], [34.0, 48.9, 2], [63.1, 64.8, 6], [100.6, 43.2, 2], [305.7, 435.9, 24], [422.2, 601.9, 4]], "BEB_cross_section_Å²": {"8 eV": 0.232, "10 eV": 1.09, "12 eV": 2.7, "15 eV": 6.31, "20 eV": 14.3, "30 eV": 26.5, "50 eV": 37.0, "70 eV": 39.4, "100 eV": 38.7, "200 eV": 31.0, "500 eV": 18.4, "1000 eV": 11.2}, "its_peak": {"eV": 76, "Å²": 39.5}, "BEB_rate_coefficient_for_Maxwellian_electrons_m³_per_s": {"kT = 2 eV": {"value": 1.6e-15, "with_the_methods'_highest_and_lowest_ionisation_energies": [1.5e-15, 1.7e-15]}, "kT = 3 eV": {"value": 1e-14, "with_the_methods'_highest_and_lowest_ionisation_energies": [9.7e-15, 1e-14]}, "kT = 5 eV": {"value": 5.6e-14, "with_the_methods'_highest_and_lowest_ionisation_energies": [5.5e-14, 5.7e-14]}, "kT = 10 eV": {"value": 2.7e-13, "with_the_methods'_highest_and_lowest_ionisation_energies": [2.7e-13, 2.8e-13]}}, "on_G₀W₀'s_levels": {"G₀W₀_levels_[binding_eV,kinetic_eV,electrons,make-up]": [[7.0, 65.2, 2, "71% Rh 4d"], [7.2, 54.0, 2, "59% N 2p, 21% Rh 4d"], [7.8, 62.5, 2, "61% Rh 4d, 24% C 2p"], [7.8, 69.7, 2, "79% Rh 4d"], [8.6, 51.8, 2, "42% Rh 4d, 34% C 2p"], [9.1, 45.0, 4, "52% C 2p"], [10.4, 44.0, 2, "41% C 2p, 30% N 2p"], [10.9, 39.7, 2, "42% C 2p, 28% H 1s"], [11.2, 37.1, 4, "69% C 2p, 23% H 1s"], [11.6, 36.3, 2, "41% C 2p, 28% N 2p"], [12.2, 38.7, 2, "55% C 2p, 21% H 1s"], [12.3, 31.4, 2, "58% C 2p, 39% H 1s"], [12.6, 33.4, 4, "70% C 2p, 24% H 1s"], [13.2, 39.9, 2, "49% C 2p, 24% N 2p"], [13.9, 32.3, 6, "65% C 2p, 24% H 1s"], [14.1, 29.5, 4, "66% C 2p, 26% H 1s"], [14.5, 28.1, 4, "61% C 2p, 29% H 1s"], [15.2, 28.6, 4, "67% C 2p, 24% H 1s"], [15.4, 27.2, 2, "56% C 2p"], [15.9, 35.5, 2, "51% C 2p, 23% N 2p"], [16.1, 31.3, 4, "50% C 2p, 22% H 1s"], [16.9, 30.5, 2, "52% C 2p, 26% H 1s"], [17.0, 39.5, 2, "42% C 2p"], [17.8, 35.9, 2, "46% C 2p, 28% C 2s"], [19.2, 37.5, 2, "41% C 2p, 31% C 2s"], [20.9, 43.0, 2, "31% C 2s, 30% H 1s"], [21.1, 38.1, 2, "45% C 2s, 32% C 2p"], [21.8, 39.1, 2, "45% C 2s, 34% C 2p"], [22.7, 38.7, 2, "39% C 2s, 26% H 1s"], [23.7, 39.7, 4, "57% C 2s, 20% H 1s"], [24.1, 38.4, 2, "62% C 2s"], [25.6, 35.9, 2, "68% C 2s"], [26.2, 50.5, 2, "43% N 2s, 24% C 2p"], [28.7, 49.7, 2, "40% N 2s, 33% C 2s"], [55.5, 65.2, 6, "98% Rh 4p", "DFT's"], [88.9, 43.9, 2, "96% Rh 4s", "DFT's"], [279.7, 435.5, 24, "99% C 1s", "DFT's"], [391.5, 601.4, 4, "100% N 1s", "DFT's"]], "BEB_cross_section_Å²": {"8 eV": 0.407, "10 eV": 2.21, "12 eV": 4.71, "15 eV": 9.91, "20 eV": 19.9, "30 eV": 33.9, "50 eV": 44.9, "70 eV": 47.0, "100 eV": 45.5, "200 eV": 35.9, "500 eV": 21.0, "1000 eV": 12.7}, "its_peak": {"eV": 72, "Å²": 47.0}, "BEB_rate_coefficient_for_Maxwellian_electrons_m³_per_s": {"kT = 2 eV": 2.7e-15, "kT = 3 eV": 1.6e-14, "kT = 5 eV": 8e-14, "kT = 10 eV": 3.6e-13}, "agreement": "Its first level, at 6.97 eV, is 2% above ωB97M-V's vertical ionisation energy without its spin–orbit shift. Its peak is 19% above that on Hartree–Fock's levels, and its rate at kT = 3 eV is 57% above theirs."}, "in_ωB97M-V": {"dipole_moment_D": 1.85, "mean_polarisability_Å³": 28.0}, "atoms_in_ωB97X-D3(BJ)_Å": "Rh 0.000 0.000 0.000; C 0.994 1.872 -2.472; N 0.795 1.591 -1.069; C 0.091 2.411 -0.289; C -0.424 3.751 -0.742; N -0.156 1.864 0.900; C -1.106 2.442 1.824; H 1.562 1.045 -2.923; H 0.049 1.977 -3.038; H 1.584 2.793 -2.627; H -0.708 4.386 0.107; H 0.336 4.274 -1.340; H -1.311 3.611 -1.382; H -1.207 1.771 2.690; H -2.115 2.581 1.392; H -0.762 3.418 2.212; C 0.726 -2.428 1.573; C 0.960 -2.889 0.123; C 0.863 -1.730 -0.861; C -0.315 -1.381 -1.544; C -1.659 -2.063 -1.371; C -2.033 -2.262 0.109; C -1.461 -1.158 0.990; C -0.232 -1.257 1.665; H 0.380 -3.270 2.201; H 1.685 -2.097 2.003; H 0.243 -3.675 -0.158; H 1.956 -3.351 0.043; H 1.811 -1.403 -1.303; H -0.200 -0.835 -2.489; H -1.685 -3.026 -1.916; H -2.416 -1.420 -1.848; H -3.130 -2.278 0.211; H -1.687 -3.242 0.472; H -2.195 -0.451 1.397; H -0.093 -0.622 2.549", "run_times": ["ωB97X-D3(BJ) relaxations of a neutral species, with its vibrations, and its single points in four functionals and with spin–orbit coupling, and its ions at that structure, its Hartree–Fock orbitals and its dipole in small fields, in PySCF (36 atoms): 2,955 s on 32 vCPUs (AMD EPYC).", "ωB97X-D3(BJ) single points of a neutral and its cation, with the neutral's Hartree–Fock orbitals and G0W0 levels, in PySCF (36 atoms): 986 s on 32 vCPUs (AMD EPYC)."]}